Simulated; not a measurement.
{"fragment": "CH3Cl", "formula": "CH3Cl", "face": "NiAl(110)", "about": "Part of a network of reactions for the thermal atomic layer deposition of NiAl on itself. The slab was cut from the crystal at rev-vdW-DF2's lattice (a = 2.881 Å), and is 6.2 Å thick, with its lowest 50% of atoms held and Al and Ni outermost. In rev-vdW-DF2 it had the lowest surface energy of 8 endings of 5 low-index faces that aren't polar, each in its smallest cell, at chemical potentials midway between those of the film's equilibria with its two neighbouring solids. In rev-vdW-DF2's tests of this slab with Cl, CO and an adatom, a finer k-mesh than the energies' moved an energy of adsorption by up to 0.02 eV (1.2%), a wider cell (where the site was the same) by 0.01 eV (1.1%), and more held layers by 0.04 eV (2.9%), where the percentages are of those energies' mean size.", "method": "Plane-wave PAW DFT. rev-vdW-DF2 made the structures and vibrations, from starts that learned potentials proposed, and r²SCAN+rVV10, optB88-vdW and RPBE are single points on those structures. optB88-vdW is close kin to rev-vdW-DF2, so their agreement shows little, and RPBE has no dispersion, so it binds large fragments too weakly. A star marks what is adsorbed. Each fragment is alone in its cell on a clean face, where a film that grows is crowded and rough. Energies are electronic, with no zero-point energy unless they say so. The slab is Al32Ni32, with its lowest 32 atoms held, in a cell of 0.94 nm² by 25 Å, with a dipole correction. Its k-mesh is 2×2 shifted for structures and 3×3 for energies, which are extrapolated from a Gaussian smearing of 0.2 eV. Each energy had a search for lower electronic states. rev-vdW-DF2's also tested for a magnet, and the other methods have spin only where it found one. Free molecules and solids were relaxed in rev-vdW-DF2 too, in cells and meshes of their own, and each method has one cutoff for them and the slab. Atoms count as bonded within 1.22 times the sum of their covalent radii plus 0.1 Å, and hollows of different stacking aren't told apart. Wavenumbers are with the slab held still, so by the reduced mass the stretch of a bond to one of its atoms is too low, by up to about half where that atom is much the lighter.", "search": "The learned potential PET-MAD relaxed 40 starts, which were made by docking it at random sites. It then tried 16 changes to the lowest. Another learned potential relaxed 96 more starts. DFT relaxed 5 of the proposed structures.", "known_errors": ["Against 9 binding energies of H, O and small molecules on Ru, Rh and Ir, derived from measurements, the mean absolute error was 0.33 eV (29% of the mean size) in rev-vdW-DF2, 0.49 (43%) in r²SCAN+rVV10, 0.33 (29%) in optB88-vdW and 0.29 (25%) in RPBE. In rev-vdW-DF2, all of them were too strong. RPBE's error is mostly that of NH₃ and two alkanes, which it binds too weakly or not at all. In rev-vdW-DF2, 7 differences between them of over 0.2 eV (0.61 on average) were 25% off, and 100% had the right sign. So rev-vdW-DF2 missed our pass mark (0.2 eV and 25%, with differences under 50% off and 85% right in sign). Trends between faces are barely tested. No measured case had a halogen, a precursor or a large ligand, or was on Mo or a compound.", "A random 75 early fragments were searched again, about three times as hard and from another seed. In rev-vdW-DF2 that found a state over 0.1 eV lower (3% of a mean formation energy) in 6 of them, by at most 0.8 eV. The larger ones among them had had about 50 to 65 starts on PET-MAD, where later ones have 112."], "adsorption_energy_eV": {"reaction": "CH3Cl(g) → CH3Cl*", "rev-vdW-DF2": -0.32, "r²SCAN+rVV10": -0.36, "optB88-vdW": -0.37, "RPBE": 0.1, "range": "0.47 eV, 163% of their mean size (0.05 eV without RPBE)", "signs": "differ, but only by RPBE's"}, "formation_energy_eV": {"reaction": "CH4(g) + HCl(g) → CH3Cl* + H2(g)", "rev-vdW-DF2": 0.52, "r²SCAN+rVV10": 0.59, "optB88-vdW": 0.46, "RPBE": 1.04, "range": "0.58 eV, 89% of their mean size (0.13 eV without RPBE)", "signs": "agree"}, "desorption": {"about": "Whole, by detailed balance with an ideal gas, assuming that every collision sticks with no barrier, on 15 sites a nm². It may react sooner. The adsorbate's atoms vibrate harmonically on a rigid slab, with imaginary modes and those under 50 cm⁻¹ raised to that, which understates the entropy of what is loosely bound.", "°C": [200, 300, 400], "rev-vdW-DF2_zero_point_change_on_adsorbing_eV": 0.02, "free_energy_of_adsorption_at_10_Pa_eV": {"rev-vdW-DF2": [0.7, 0.9, 1.1], "r²SCAN+rVV10": [0.67, 0.87, 1.07], "optB88-vdW": [0.66, 0.86, 1.06]}, "log10_rate_constant_per_s": {"rev-vdW-DF2": [11.6, 12.0, 12.2], "r²SCAN+rVV10": [11.2, 11.7, 12.0], "optB88-vdW": [11.1, 11.6, 11.9], "range": [0.5, 0.4, 0.3]}, "unbound_at_this_structure_or_too_weakly_bound_for_a_rate_in": ["RPBE"]}, "in_rev-vdW-DF2": {"bonded": "Cl to 1 Al", "bonds_to_the_slab_Å": {"Cl5–Al(s)": [2.83]}, "own_bonds_Å": {"C1–H2": 1.09, "C1–H3": 1.09, "C1–H4": 1.09, "C1–Cl5": 1.8}, "bader_charge_e": -0.04, "bader_charges_e": {"C1": 0.11, "H2": 0.06, "H3": 0.06, "H4": 0.06, "Cl5": -0.32}, "work_function_eV": {"clean": 4.89, "with_it": 4.28}, "largest_move_of_a_slab_atom_Å": 0.06, "wavenumbers_cm-1": "26 38 43 67 88 116 668 990 999 1317 1412 1417 2966 3069 3086", "poses_and_their_eV_above_it_on_the_structures_mesh": [["Cl to 1 Al", 0.0], ["no bond to the slab", 0.09]], "structure_Å": "C1 0.00 0.00 3.42; H2 0.90 0.46 3.01; H3 0.01 0.00 4.51; H4 -0.14 -1.01 3.01; Cl5 -1.41 1.00 2.89; Al(s) -1.31 0.92 0.06"}, "run_times": ["a search for a fragment's poses with the learned potential PET-MAD (69 atoms): 146 s on 16 vCPUs (AMD EPYC).", "relaxations with a learned potential, and not DFT (69 atoms): 10 s on one shared H100.", "rev-vdW-DF2 relaxation of a slab, 6 runs (64 to 69 atoms): 23 to 187 s each on 16 vCPUs (AMD EPYC).", "rev-vdW-DF2 single point on a slab, with a search for lower electronic states, 4 runs (64 to 69 atoms): 12 to 236 s each on 16 vCPUs (AMD EPYC).", "r²SCAN+rVV10 single point on a slab, with a search for lower electronic states, 2 runs (64 to 69 atoms): 68 to 129 s each on 16 vCPUs (AMD EPYC).", "optB88-vdW single point on a slab, with a search for lower electronic states, 2 runs (64 to 69 atoms): 25 to 39 s each on 16 vCPUs (AMD EPYC).", "RPBE single point on a slab, with a search for lower electronic states, 2 runs (64 to 69 atoms): 17 to 25 s each on 16 vCPUs (AMD EPYC).", "rev-vdW-DF2 force constants of an adsorbate by finite differences in the DFT code (69 atoms): 305 s on 16 vCPUs (AMD EPYC)."]}